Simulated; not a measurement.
{"formula": "MnPtSbO6", "space_group": "Pc", "property": "electric field gradients and quadrupole couplings", "method": {"name": "r²SCAN+U (U = 1.7 eV on Mn)", "program": "dft", "known_error": "In our tests on 74 crystals, none a known magnet or with a U, 83 quadrupole couplings lay typically 10% from the measured ones, but small ones can be far off, and in four salts with nearly degenerate d orbitals Fe's Mössbauer splittings were mostly 1.6 to 3 times too large."}, "notes": ["The gradients are for atoms at rest. Vzz is the tensor's principal value of largest size. A coupling is the size of eQVzz/h, for the isotope's tabulated quadrupole moment Q (Stone, IAEA, INDC(NDS)-0833, 2021). A site's number counts its element's sites in the structure's order.", "Spin–orbit coupling is left out, which can move the gradients at and beside Pt and Sb. In our tests it moved some heavy elements' by next to nothing, and Bi's in Bi₂Se₃ by over half.", "The gradients are those of the magnetic state, whose order, uneven filling of the orbitals or slight distortion can give a site a gradient or an asymmetry that the structure's symmetry forbids. Where it makes a site's atoms differ, the largest is given. An NQR line leaves out the hyperfine field of that order, which would split it.", "The remaining notes are on the crystal's structure and ground state.", "In our tests on oxides, the gap in r²SCAN with a U missed measured ones by 0.5 eV on average, and was about as often too wide as too narrow.", "r²SCAN+U can choose the wrong magnetic order, or give one to a crystal that really has none."], "caution": "Some of these results are doubtful; see the notes after them.", "values": {"sites": {"Mn": {"Vzz_1e21_V_per_m2": 7.08, "asymmetry": 0.61, "isotope": "55Mn", "quadrupole_coupling_size_MHz": 56.5, "highest_NQR_line_MHz": 16.0}, "Pt": {"Vzz_1e21_V_per_m2": null}, "Sb": {"Vzz_1e21_V_per_m2": 6.07, "asymmetry": 0.85, "Vzz_axis": "at 64° to its shortest bond (to O)", "isotope": "121Sb", "quadrupole_coupling_size_MHz": 79.6, "highest_NQR_line_MHz": 21.6}, "O1": {"Vzz_1e21_V_per_m2": -14.5, "asymmetry": 0.43, "isotope": "17O", "quadrupole_coupling_size_MHz": 8.97, "highest_NQR_line_MHz": 2.6}, "O2": {"Vzz_1e21_V_per_m2": -14.7, "asymmetry": 0.36, "isotope": "17O", "quadrupole_coupling_size_MHz": 9.09, "highest_NQR_line_MHz": 2.66}, "O3": {"Vzz_1e21_V_per_m2": -13.1, "asymmetry": 0.87, "isotope": "17O", "quadrupole_coupling_size_MHz": 8.12, "highest_NQR_line_MHz": 2.2}, "O4": {"Vzz_1e21_V_per_m2": -14.3, "asymmetry": 0.78, "isotope": "17O", "quadrupole_coupling_size_MHz": 8.84, "highest_NQR_line_MHz": 2.42}, "O5": {"Vzz_1e21_V_per_m2": -15.3, "asymmetry": 0.41, "isotope": "17O", "quadrupole_coupling_size_MHz": 9.5, "highest_NQR_line_MHz": 2.76}, "O6": {"Vzz_1e21_V_per_m2": -14.0, "asymmetry": 0.48, "isotope": "17O", "quadrupole_coupling_size_MHz": 8.68, "highest_NQR_line_MHz": 2.5}}}, "structure": {"cell": {"a": 4.599, "b": 4.603, "c": 10.301, "beta": 114.88}, "sites": [["Mn", "2a", 0, 0.2488, 0], ["Pt", "2a", 0.3324, 0.2391, 0.3342], ["Sb", "2a", 0.665, 0.2629, 0.6681], ["O", "2a", 0.0229, 0.0729, 0.8351], ["O", "2a", 0.3105, 0.4483, 0.5018], ["O", "2a", 0.3619, 0.0401, 0.1679], ["O", "2a", 0.6364, 0.4602, 0.8319], ["O", "2a", 0.6959, 0.0611, 0.5022], ["O", "2a", 0.9728, 0.4272, 0.1634]], "relaxed_in": "r²SCAN+U (U = 1.7 eV on Mn)", "starting_structure": "a guess, made by putting other elements into another crystal's structure, and relaxing or resizing it with learned potentials"}, "ground_state": {"method": "r²SCAN+U", "program": "dft", "energy_above_hull_meV_per_atom": 16, "magnetic_order": "ferromagnetic"}, "notes_on_the_results": {"notes": ["In 10²¹ V/m², Vzz comes out as +8.31 (asymmetry 0.63) at Pt. That isn't given as a value, since it's what is left of large parts that cancel, on which our codes have disagreed.", "By Löwdin's projections, Sb's p orbital along the axis of Vzz holds 0.57 electrons, and the two across it 0.58 each on average. These counts move charge from anions to cations, so they compare only between sites with like neighbours, and to about 0.03 electron. In our tests an imbalance of under 0.2 electron followed the gradient poorly.", "Where the asymmetry is near 1, Vzz's sign and axis say little.", "The remaining notes are on the crystal's structure and ground state.", "The electrons with a U may settle in several states, and this is the lowest that a search found in this cell."]}, "run_times": {"this_property": ["r²SCAN+U single point with electric field gradients (18 atoms, 196 k-points, spin-polarised): 39 s on 16 vCPUs (AMD EPYC).", "r²SCAN+U single point (18 atoms, 196 k-points, spin-polarised): 34 s on 16 vCPUs (AMD EPYC).", "Together these used 19 vCPU-minutes."]}}